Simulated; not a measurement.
{"film": "amorphous InGaZnO₄", "defect": "one H in an oxygen vacancy", "method": "Plane-wave PAW DFT in VASP 6.6.1, with the potentials In_d, Ga_d_GW, Zn, O and H, at 450 eV, in a periodic amorphous cell of about 72 metal atoms, made self-consistent at the one k-point (¼, ¼, ¼). Each run begins with a rough one in PBEsol, which in a charged cell gives a BRMIX warning, as it starts from neutral atoms. Every run is a single point at a structure that r²SCAN relaxed in our DFT code, in a cell that a learned potential had quenched. A defect's structure is a minimum from a search about one site. It needn't be the lowest there, nor its charge the stable one. The cell has one defect for about 100 O, and a uniform background cancels any charge. Its O are matched to the perfect film's by the least movement, which also names any vacant site, and a distance from the defect is from the nearest of that site and its H. r²SCAN and LAK are meta-GGAs, and HSE06 is a screened hybrid. A hyperfine coupling, as ESR or ENDOR sees it, is between the cell's one unpaired electron and a nucleus, with the atoms at rest, scalar relativity and no spin–orbit coupling. It has an isotropic (Fermi contact) part and a dipolar one, and its principal values include both. The core's polarisation is included for O, and left out for the metals. The nuclear g-factors are 5.586 for ¹H, −0.758 for ¹⁷O, 1.231 for ¹¹⁵In, 1.344 for ⁶⁹Ga and 0.350 for ⁶⁷Zn, from PySCF's table. An atom's spin is that within its own sphere, so the atoms' spins add up to less than one, and H's small sphere holds only about 37% of a neutral H atom's. The spread is the share of the atoms over which the spin lies, by the participation ratio of their spins' sizes. The pattern's standard deviation is that in field of all the ESR lines together, resolved splittings included, from the couplings of all the cell's In, Ga and H, taken as those isotopes, over all directions, at a g of 2 and in a much greater field. It isn't one line's width, and where one nucleus gives most of it, ESR may see separate lines. In, Ga and Zn count as bonded to O within 2.65, 2.35 and 2.5 Å, and to H within 2.45, 2.2 and 2.25, and H to O within 1.3.", "film's_making": "The film is modelled by 8 cubic, periodic and stoichiometric cells of 168 atoms, with no surface and no hydrogen of their own. A learned potential cooled each from a melt, at 10 K/ps from 1,900 to 700 K, at no pressure. r²SCAN relaxed the cells to zero pressure, though a cube keeps a shear stress of about 1 GPa, and aged them: it put a vacancy (neutral, and +2) or a proton at each O, or a hydride beside each metal atom, relaxed, undid that and relaxed again, and kept any form that was over 0.04 eV lower with no O–O or metal–metal bond. A wider search can still find lower ones. A sputtered or ALD film isn't made so, and its structure may differ.", "known_errors": "Such a form is almost never the stable one, and many sites have none. Of about 2,100, 99% lay over the mean of the two neighbouring charges in HSE06, and a neutral H atom by 1.7 to 3.2 eV. In eight small radicals in r²SCAN, each element's largest principal values were on average within 3% of those of PySCF with all electrons. In another, whose spin lies in a p orbital of O, r²SCAN's isotropic part there was 50% too large, and HSE06's 4%. At a Zn with spin in its d shell, the core's term that is left out can exceed the isotropic coupling. In six defects' cells in r²SCAN, four k-points moved the largest isotropic coupling by at most 3%, though in three the gap closed, so a larger cell, which wasn't tried, might not hold the electron so. LAK's and HSE06's values are at r²SCAN's structure, and would differ at their own. No second code has repeated a film.", "lab_check": "Against the largest principal values at ten nuclei, of interstitial Zn in ZnSe, H in CaF₂, muonium in MgO and the radicals ZnH, GaO and InO, HSE06's median miss was 5%, with eight within 30%, which passes our bars of 15% and three quarters. r²SCAN's was 5%, and LAK's 6%. But the only Ga and In among them, in GaO and InO, were 46 and 68% too small in HSE06, 30 and 44% in r²SCAN, and 10 and 12% in LAK. We found no measured coupling of a vacancy, or in a film.", "series": "Hyperfine couplings: single H atoms in oxygen vacancies in amorphous InGaZnO₄", "cell": {"name": "cell 1, site 94", "atoms_with_no_defect": "In24 Ga24 Zn24 O96", "side_Å": 12.93, "film's_density_g/cm³": 5.84}, "charge": "0", "hydrogen_is": "H on metal", "metals_about_the_vacant_site_in_the_perfect_film": "In3", "atoms_within_4_Å_of_the_defect_or_described_below,_by_their_numbers_in_this_cell,_xyz_in_Å": "the vacant site: 0.16 -0.39 -0.39; H 167: 0.00 0.00 0.00; In 13: 0.18 1.75 0.35; In 17: -1.40 -0.92 -1.57; O 139: 0.30 -2.20 -1.45; In 3: 2.06 -1.52 -0.56; O 166: -2.67 -0.73 0.15; O 153: 2.46 0.07 -1.89; In 2: 0.18 -1.34 2.58; O 121: 0.28 2.42 -1.65; O 162: 1.51 -2.44 1.30; O 86: -0.36 -0.11 -3.38; Zn 51: 1.01 1.16 -2.88; Ga 38: -2.90 1.06 0.78; O 94: -1.95 2.53 0.19; O 126: -2.37 0.99 -1.91; O 101: 2.18 2.40 0.59; O 76: -1.08 -2.75 1.73; O 82: -2.23 0.97 2.53; O 72: 3.46 0.12 0.76; O 127: -0.13 2.93 2.03; Zn 65: -1.67 2.78 -1.77; Zn 67: -0.63 1.59 3.38; In 7: 2.71 1.49 2.43; O 136: -2.13 -2.60 -2.72; In 21: 3.59 1.54 -0.84; In 18: -2.93 -0.40 3.95; O 116: -0.87 -0.58 4.26; O 129: 2.86 0.36 4.34", "about_this_form": ["This form is a minimum in r²SCAN, but not in HSE06. Relaxing it in HSE06 in our DFT code led to another structure, with a move of 0.9 Å and a formation energy about 0.3 eV lower. All values here, HSE06's included, are at r²SCAN's structure.", "A wider search in r²SCAN has since found a lower form at this site and charge.", "This form is a separate and much higher structure, and not the next lower charge's form with one electron fewer.", "In r²SCAN this form's highest filled level lies over the conduction edge or within 0.3 eV of it, so in a larger cell the band may take its electrons."], "electrons": "one more than O²⁻, OH⁻, H⁻ and H₂ need", "spin's_spread": {"r²SCAN": 0.06, "LAK": 0.055, "HSE06": 0.051}, "atom_with_the_most_spin_in_its_sphere": {"r²SCAN": "In 2", "LAK": "In 2", "HSE06": "In 2"}, "nuclei,_which_are_any_H_and_the_atoms_with_the_most_spin_or_contact_density": [{"nucleus": "¹H of atom 167", "neighbours_(and_how_many_O_each_metal_has)": "In at 1.80 Å (4 O), In at 2.30 Å (5 O); nearest O at 2.65 and 2.77 Å", "spin_in_s,_p_and_d": {"r²SCAN": "0.020 0.000 0.000", "LAK": "0.020 0.000 0.000", "HSE06": "0.018 0.000 0.000"}, "isotropic_coupling_MHz": {"r²SCAN": 78.4, "LAK": 80.4, "HSE06": 69.2}, "principal_values_MHz": {"r²SCAN": [75.7, 76.1, 83.2], "LAK": [77.6, 77.9, 85.6], "HSE06": [66.2, 66.6, 74.8]}}, {"nucleus": "¹¹⁵In of atom 2", "neighbours": "O at 2.08, 2.12, 2.15 and 2.16 Å; nearest metal Zn at 3.12 Å", "from_the_defect_Å": 2.91, "in_the_perfect_film": "O at 2.05, 2.09, 2.10, 2.17 and 2.18 Å; nearest metal Zn at 2.96 Å", "moved_from_there_Å": 0.2, "spin_in_s,_p_and_d": {"r²SCAN": "0.079 0.063 0.008", "LAK": "0.084 0.071 0.006", "HSE06": "0.090 0.064 0.009"}, "isotropic_coupling_MHz": {"r²SCAN": 2443, "LAK": 2417, "HSE06": 2536}, "principal_values_MHz": {"r²SCAN": [2376, 2379, 2576], "LAK": [2342, 2345, 2563], "HSE06": [2463, 2467, 2678]}}, {"nucleus": "¹⁷O of atom 116", "neighbours_(and_how_many_O_each_metal_has)": "Zn at 1.93 Å (5 O), In at 2.09 Å (5 O), In at 2.12 Å (4 O), Zn at 2.36 Å (4 O)", "from_the_defect_Å": 4.39, "in_the_perfect_film": "Zn at 1.94 Å (5 O), Zn at 2.06 Å (4 O), In at 2.08 Å (5 O), In at 2.17 Å (5 O)", "moved_from_there_Å": 0.14, "spin_in_s,_p_and_d": {"r²SCAN": "0.006 0.050 0.000", "LAK": "0.006 0.053 0.000", "HSE06": "0.007 0.052 0.000"}, "isotropic_coupling_MHz": {"r²SCAN": -56.2, "LAK": -56.7, "HSE06": -59.0}, "principal_values_MHz": {"r²SCAN": [-46.4, -46.8, -75.3], "LAK": [-46.9, -47.5, -75.6], "HSE06": [-48.5, -48.7, -79.7]}}, {"nucleus": "¹¹⁵In of atom 7", "neighbours": "O at 2.05, 2.12, 2.23 and 2.29 Å; nearest metal Zn at 3.17 Å", "from_the_defect_Å": 3.93, "in_the_perfect_film": "O at 2.04, 2.11, 2.16, 2.22 and 2.29 Å; nearest metal In at 3.13 Å", "moved_from_there_Å": 0.2, "spin_in_s,_p_and_d": {"r²SCAN": "0.027 0.020 0.007", "LAK": "0.024 0.021 0.007", "HSE06": "0.028 0.020 0.007"}, "isotropic_coupling_MHz": {"r²SCAN": 836, "LAK": 695, "HSE06": 799}, "principal_values_MHz": {"r²SCAN": [808, 813, 886], "LAK": [666, 671, 750], "HSE06": [770, 774, 853]}}, {"nucleus": "¹⁷O of atom 129", "neighbours_(and_how_many_O_each_metal_has)": "Ga at 1.84 Å (4 O), In at 2.23 Å (4 O), Zn at 2.35 Å (5 O), In at 2.40 Å (6 O)", "from_the_defect_Å": 5.22, "in_the_perfect_film": "Ga at 1.84 Å (4 O), In at 2.28 Å (6 O), In at 2.29 Å (5 O), Zn at 2.31 Å (5 O)", "moved_from_there_Å": 0.16, "spin_in_s,_p_and_d": {"r²SCAN": "0.005 0.038 0.000", "LAK": "0.004 0.041 0.000", "HSE06": "0.005 0.036 0.000"}, "isotropic_coupling_MHz": {"r²SCAN": -40.5, "LAK": -39.0, "HSE06": -40.4}, "principal_values_MHz": {"r²SCAN": [-33.0, -33.1, -55.5], "LAK": [-31.4, -31.4, -54.3], "HSE06": [-32.8, -33.1, -55.2]}}, {"nucleus": "¹¹⁵In of atom 18", "neighbours": "O at 2.09, 2.09, 2.11, 2.15 and 2.29 Å; nearest metal Zn at 3.10 Å", "from_the_defect_Å": 4.93, "in_the_perfect_film": "O at 2.08, 2.09, 2.10, 2.16 and 2.31 Å; nearest metal Zn at 2.97 Å", "moved_from_there_Å": 0.08, "spin_in_s,_p_and_d": {"r²SCAN": "0.003 0.000 0.000", "LAK": "0.003 0.000 0.000", "HSE06": "0.003 0.000 0.000"}, "isotropic_coupling_MHz": {"r²SCAN": 100, "LAK": 75, "HSE06": 86}, "principal_values_MHz": {"r²SCAN": [99, 99, 102], "LAK": [74, 75, 77], "HSE06": [85, 85, 88]}}, {"nucleus": "¹¹⁵In of atom 13", "neighbours": "O at 2.07, 2.12, 2.12 and 2.27 Å; H at 1.80 Å; nearest metal Zn at 2.99 Å", "from_the_defect_Å": 1.8, "in_the_perfect_film": "O at 2.04, 2.05, 2.13, 2.16 and 2.19 Å; nearest metal Zn at 3.03 Å", "moved_from_there_Å": 0.28, "spin_in_s,_p_and_d": {"r²SCAN": "-0.004 -0.001 0.006", "LAK": "-0.005 -0.003 0.007", "HSE06": "-0.004 0.000 0.006"}, "isotropic_coupling_MHz": {"r²SCAN": -105, "LAK": -138, "HSE06": -106}, "principal_values_MHz": {"r²SCAN": [-95, -109, -111], "LAK": [-127, -143, -144], "HSE06": [-95, -109, -112]}}], "ESR_pattern's_standard_deviation_mT": {"whole": {"r²SCAN": 265.8, "LAK": 258.9, "HSE06": 273.5}, "without_the_nucleus_that_adds_most": {"r²SCAN": 87.8, "LAK": 73.6, "HSE06": 83.7}}, "run_times": ["r²SCAN single point with spin, and hyperfine couplings, in VASP (168 atoms): 2,168 s on 16 vCPUs (AMD EPYC).", "LAK single point with spin, and hyperfine couplings, in VASP (168 atoms): 3,062 s on 16 vCPUs (AMD EPYC).", "HSE06 single point with spin, and hyperfine couplings, in VASP (168 atoms): 3,252 s on 32 vCPUs (Intel Xeon)."]}